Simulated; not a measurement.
{"formula": "Ba3FeSbO7", "space_group": "I4mm", "property": "effective masses", "method": {"name": "r²SCAN+U without spin–orbit coupling or phonons, as the bare bands' conductivity masses, averaged over each edge's carriers at 300 K", "program": "The DFT code and BoltzTraP2 26.3.1", "known_error": "We have no test on magnets, whose masses depend strongly on the functional and the U."}, "notes": ["A carrier's mass is the harmonic mean over directions.", "The distance to the next band is the least at one k-point, among the states within 0.1 eV of the edge.", "The moments are held in their order, which a real crystal may have lost at 300 K. Another order, even of nearly the same energy, can halve or double a heavy mass.", "Values are capped at 50 mₑ. A heavier mass is only rough, and the interpolation's noise can make it far too light.", "These masses can depend strongly on the U, and with the same U two codes differed by a quarter in one of our tests. Real carriers in such a crystal may hop as small polarons, which are left out.", "The remaining notes are on the crystal's structure and ground state.", "In our tests on oxides, the gap in r²SCAN with a U missed measured ones by 0.5 eV on average, and was about as often too wide as too narrow.", "r²SCAN+U can choose the wrong magnetic order, or give one to a crystal that really has none."], "structure": {"cell": {"a": 4.035, "c": 22.275}, "sites": [["Ba", "2a", 0, 0, 0], ["Ba", "2a", 0, 0, 0.1688], ["Ba", "2a", 0, 0, 0.37], ["Fe", "2a", 0, 0, 0.574], ["Sb", "2a", 0, 0, 0.777], ["O", "2a", 0, 0, 0.486], ["O", "2a", 0, 0, 0.6914], ["O", "2a", 0, 0, 0.8661], ["O", "4b", 0, 0.5, 0.0839], ["O", "4b", 0, 0.5, 0.2811]], "relaxed_in": "r²SCAN+U (U = 2.5 eV on Fe)", "starting_structure": "a calculated one, made by putting other elements into a structure from the Materials Project or the Crystallography Open Database and relaxing it with the learned potential PET-OMat"}, "values": {"electron_mass_mₑ": 0.75, "electron_masses_by_direction_mₑ": {"in the ab plane": 0.55, "along c": 2.5}, "electron_density_of_states_mass_mₑ": 0.81, "effective_density_of_conduction_states_at_300_K_per_cm3": 1.8e+19, "distance_to_the_next_conduction_band_of_its_spin_eV": 0.96, "hole_mass_mₑ": 0.98, "hole_masses_by_direction_mₑ": {"in the ab plane": 0.65, "along c": "over 50"}, "hole_density_of_states_mass_mₑ": 3.0, "effective_density_of_valence_states_at_300_K_per_cm3": 1.3e+20, "distance_to_the_next_valence_band_of_its_spin_eV": 0.49}, "ground_state": {"method": "r²SCAN+U", "program": "dft", "energy_above_hull_meV_per_atom": 2, "magnetic_order": "antiferromagnetic"}, "notes_on_the_results": {"notes": ["Holes: 0.65 mₑ in the ab plane and over 58000 along c, with a harmonic mean of 0.98. Their density-of-states mass, with all bands and valleys, is 3.04 mₑ. At the edge's own wavevector, the next band of its spin lies 0.63 eV lower. Among the states within 0.1 eV of the edge, that vertical distance falls to about 0.49 eV.", "The magnetic cell is twice as large as the crystal's primitive cell. That folds the bands, so the next band can be the same one, brought from another wavevector."]}, "run_times": {"this_property": ["r²SCAN+U single point with band energies, 7 runs (24 atoms, 100 k-points, spin-polarised): from 31 s (bands at 1 k-point) to 2.5 min (bands at 248 k-points) on 16 vCPUs, summing to 12 min.", "BoltzTraP2, band interpolation and Boltzmann transport (24 atoms, 6 bands, 636 irreducible k-points): 18 s on 4 vCPUs (AMD EPYC).", "Together these used 3.3 vCPU-hours."]}}